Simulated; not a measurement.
{"formula": "ScVF6", "space_group": "Fm-3m", "property": "refractive index and optical absorption", "method": {"name": "r²SCAN+U by independent particles, moved to HSE06's gap, without excitons, local fields, phonons or spin–orbit coupling", "program": "dft", "known_error": "We have no test on magnets, and in our tests on 54 other crystals with direct gaps over 1.2 eV, it missed the refractive index measured below the gap by 3% on average."}, "notes": ["In a magnet one shift for all transitions is crude, and those within an ion's own shell, which colour many such crystals, are missing. Its magnetic order, with its orbitals, has less symmetry than the given structure, and so adds to any difference between polarisations. Domains, or warmth, would average that part out.", "The onsets share the error of HSE06's gap. In our tests on 44 magnetic insulators of 3d metals, HSE06 missed the measured gap, mostly an edge of absorption, by 0.7 eV on average, and was usually too wide.", "The remaining notes are on the crystal's structure and ground state.", "In our tests on five chlorides and bromides, the gap in r²SCAN with a U was up to 1.5 eV too narrow. We have tested no fluoride, whose gap may be several eV too narrow.", "r²SCAN+U can choose the wrong magnetic order, or give one to a crystal that really has none."], "caution": "Some of these results are doubtful; see the notes after them.", "values": {"refractive_index_at_long_wavelengths": 1.46, "electronic_permittivity": 2.13, "refractive_index_at_589_nm": 1.47, "abbe_number": 53, "onset_of_direct_absorption_at_1_per_μm_eV": 3.74, "onset_above_band_gap_eV": 0.18, "onset_of_direct_absorption_at_10_per_μm_eV": 6.0, "direct_absorption_at_589_nm_per_μm": 0, "efficiency_of_an_ideal_solar_cell_0.5_μm_thick_by_direct_absorption_percent": 0.3}, "structure": {"cell": {"a": 7.9}, "sites": [["Sc", "4a", 0, 0, 0], ["V", "4b", 0.5, 0.5, 0.5], ["F", "24e", 0.2547, 0, 0]], "relaxed_in": "r²SCAN+U (U = 1 eV on V)", "starting_structure": "a calculated one, made by putting other elements into a structure from the Materials Project or the Crystallography Open Database and relaxing it with the learned potential PET-OMat"}, "ground_state": {"method": "r²SCAN+U", "program": "dft", "energy_above_hull_meV_per_atom": 6, "magnetic_order": "antiferromagnetic"}, "notes_on_the_results": {"notes": ["Every transition is moved up by 1.85 eV, which makes the least direct gap 3.73 eV, as in HSE06. The band gap in HSE06 is 3.56 eV, and without phonons nothing is absorbed between the two.", "The transition across r²SCAN+U's least direct gap is forbidden or nearly so: its Kane energy 2|p|²/m is under 0.01 eV. No transition at that point up to 3.0 eV higher has a mean Kane energy of 1 eV.", "Some polarisation reaches 1 per μm at 3.73 eV, but from 3.89 to 4.95 eV none does, and only at 4.99 eV do they all. In between, the strongest absorption falls back to 0.00 per μm, at 4.01 eV.", "Up to 11 eV, the mean ε₂, smoothed, has peaks of 0.81 at 6.4 eV, 0.97 at 7.6 eV, 0.88 at 8.8 eV and 3.4 at 9.9 eV.", "The order of its spins splits polarisations that the given structure makes alike, so the spread of the onsets is unsure, and the birefringence may owe something to that order.", "A weaker band lies below the main absorption, and the onset at 1 per μm may be either's."]}, "run_times": {"this_property": ["HSE06 single point with band energies (16 atoms, 30 k-points, bands at 5 k-points, spin-polarised): 59 s on 16 vCPUs (AMD EPYC).", "r²SCAN+U single point with independent-particle optics, 2 runs (16 atoms, 200 k-points, spin-polarised): 51 s (1 k-point for the optics, 44 empty bands) and 11 min (72 empty bands) on 16 vCPUs (AMD EPYC).", "Together these used 3.4 vCPU-hours."]}}